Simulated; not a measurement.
{"formula": "Cs2NaRhI6", "space_group": "Fm-3m", "property": "Bader charges", "method": {"name": "r²SCAN+rVV10, with Bader's analysis of the density", "program": "our DFT code", "known_error": "In our tests on over 100 crystals, our DFT code's and VASP's mean charges of an element differed by 0.01 e in the median, and by about 0.3 e at most, in perchlorates, where our DFT code's match a calculation with all the electrons."}, "notes": ["A Bader charge is not an oxidation state: in a salt it's usually smaller, and in an alloy it also counts how the atoms share the space.", "Our own script averages the atoms' charges, and gives any maximum of the density on a bond between two like atoms of a non-metal or metalloid to those atoms.", "The values leave out spin–orbit coupling.", "The remaining notes are on the crystal's structure and ground state.", "With spin–orbit coupling a gap in r²SCAN+rVV10 is usually too narrow, so it needn't be nearer the real one than the gap without."], "caution": "The crystal's structure or ground state is in some doubt; see the notes after the results.", "structure": {"cell": {"a": 11.565}, "sites": [["Cs", "8c", 0.25, 0.25, 0.25], ["Na", "4a", 0, 0, 0], ["Rh", "4b", 0.5, 0.5, 0.5], ["I", "24e", 0.2673, 0, 0]], "relaxed_in": "r²SCAN+rVV10", "starting_structure": "a calculated one from the Alexandria database"}, "values": {"mean_charges_e": {"Cs": 0.83, "Na": 0.87, "Rh": 0.39, "I": -0.49}, "mean_basin_volumes_Å3": {"Cs": 39.9, "Na": 9.7, "Rh": 16.3, "I": 46.8}}, "ground_state": {"method": "r²SCAN+rVV10", "program": "our DFT code", "energy_above_hull_meV_per_atom": 50, "magnetic_order": "none"}, "notes_on_the_results": {"notes": ["The remaining notes are on the crystal's structure and ground state.", "In our tests on compounds of Rh, Ir, Pd, Pt or Au with oxygen or a halogen, so narrow a gap in r²SCAN+rVV10 was typically 45 to 65% narrower than HSE06's, which may itself be too wide."]}, "run_times": {"this_property": ["Our DFT code, r²SCAN+rVV10 single point with Bader charges (10 atoms, 5×5×5 k-mesh): 48 s on 4 vCPUs (Intel Xeon)."]}}